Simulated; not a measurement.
{"formula": "MnSiPO", "space_group": "Pmc2_1", "property": "refractive index and optical absorption", "method": {"name": "r²SCAN by independent particles, moved to HSE06's gap, without excitons, local fields, phonons or spin–orbit coupling", "program": "dft", "known_error": "We have no test on magnets, and in our tests on 54 other crystals with direct gaps over 1.2 eV, it missed the refractive index measured below the gap by 3% on average."}, "notes": ["In a magnet one shift for all transitions is crude, and those within an ion's own shell, which colour many such crystals, are missing.", "HSE06 can hold up moments and open a false gap in a compound that is really a metal, as many with one d electron or a mixed valence are.", "The onsets share the error of HSE06's gap. In our tests on 44 magnetic insulators of 3d metals, HSE06 missed the measured gap, mostly an edge of absorption, by 0.7 eV on average, and was usually too wide.", "Coordinates of k are in the reciprocal axes of the conventional cell.", "The remaining notes are on the crystal's structure and ground state.", "The crystal's relaxation began in space group Pmc2_1 with 8 atoms in the primitive cell, and didn't keep that symmetry.", "r²SCAN can choose the wrong magnetic order, or give one to a crystal that really has none."], "caution": "Some of these results are doubtful; see the notes after them.", "structure": {"cell": {"a": 7.166, "b": 7.997, "c": 4.576}, "sites": [["Mn", "4c", 0.1845, 0.0921, 0.9958], ["Si", "2a", 0, 0.3748, 0.4109], ["Si", "2b", 0.5, 0.378, 0.4162], ["P", "4c", 0.2513, 0.2144, 0.4984], ["O", "2a", 0, 0.4416, 0.073], ["O", "2b", 0.5, 0.4377, 0.0746]], "relaxed_in": "r²SCAN", "starting_structure": "a calculated one from the Open Quantum Materials Database"}, "values": {"refractive_index_at_long_wavelengths": 3.16, "electronic_permittivity": 9.99, "refractive_index_at_589_nm": 2.19, "refractive_index_at_589_nm_by_polarisation": {"along a": 2.12, "along b": 2.78, "along c": 1.64}, "birefringence_at_long_wavelengths": 0.563, "birefringence_at_589_nm": 1.141, "abbe_number": null, "onset_of_direct_absorption_at_1_per_μm_eV": 1.14, "onset_above_band_gap_eV": 0.68, "onset_of_direct_absorption_at_10_per_μm_eV": 1.28, "direct_absorption_at_589_nm_per_μm": 16, "efficiency_of_an_ideal_solar_cell_0.5_μm_thick_by_direct_absorption_percent": 7.7}, "ground_state": {"method": "r²SCAN", "program": "dft", "energy_above_hull_meV_per_atom": 342, "magnetic_order": "antiferromagnetic"}, "notes_on_the_results": {"notes": ["Every transition is moved up by 0.41 eV, which makes the least direct gap 1.14 eV, as in HSE06. The band gap in HSE06 is 0.46 eV, and without phonons nothing is absorbed between the two.", "The transition across r²SCAN's least direct gap, at the zone-boundary point k = (0.5, 0.5, 0), is weak: its Kane energy 2|p|²/m is 0.20 eV, as a mean over polarisations (0.00 along a, 0.07 along b and 0.53 along c). No transition at that point up to 3.0 eV higher has a mean Kane energy of 1 eV.", "The polarisations' onsets lie close together: their spread, from where one reaches 1 per μm to where all do, is 0.06 eV.", "Up to 8 eV, the mean ε₂, smoothed, has peaks of 13 at 1.4 eV, 7.8 at 4.1 eV and 7.7 at 5.7 eV.", "Light of 589 nm lies above the direct gap, so the index there is the real part of a complex one, which we haven't tested and which can change fast with the wavelength. The mean index rises by 0.4299 from 656 to 486 nm, for an Abbe number of 2.8, which doesn't count, since the crystal absorbs at or near those wavelengths.", "Sunlight (AM1.5G) offers 66.8 mA/cm² above the band gap of 0.46 eV, of which a film 500 nm thick on a mirror, with no reflection at its front, absorbs 42.4 by direct transitions. With only the radiative loss of a perfect absorber with that gap, a film's efficiency would be 7.7%. With so indirect a gap a real film also absorbs with a phonon's help, as silicon does, and could be far more efficient.", "The remaining notes are on the crystal's structure and ground state.", "Against the structure on which the magnetic orders were first compared, the lowest one's relaxation strains the crystal by up to 2.9% and shifts atoms by up to 0.46 Å.", "Without a U, the gap in r²SCAN of a compound with moments on an open d shell can be several times too narrow."]}, "run_times": {"this_property": ["HSE06 single point with band energies (16 atoms, 45 k-points, bands at 11 k-points, spin-polarised): 1.9 min on 16 vCPUs (AMD EPYC).", "PBEsol+U single point, 2 runs (16 atoms, 8 k-points, spin-polarised): 12 to 13 s each on 4 vCPUs (AMD EPYC).", "PBEsol+U search for the lowest filling of the orbitals (16 atoms, 8 k-points, spin-polarised, light settings): 24 s on 4 vCPUs (AMD EPYC).", "HSE06 single point with band energies (16 atoms, 45 k-points, bands at 11 k-points, spin-polarised): 8.0 min on 16 vCPUs (AMD EPYC).", "r²SCAN single point with independent-particle optics, 2 runs (16 atoms, 144 k-points, spin-polarised): 62 s (1 k-point for the optics, 42 empty bands) and 20 min (74 empty bands) on 16 vCPUs (AMD EPYC).", "Together these used 8.3 vCPU-hours."]}}